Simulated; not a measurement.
{"material": "amorphous Hf₆₀Zr₂₈Al₁₂ oxide", "nominal_atomic_percent": {"Al": 4.08, "Hf": 20.41, "O": 65.99, "Zr": 9.52}, "how_its_cells_were_made": "The learned potential PET-MAD-S 1.6 cooled 6 melts of about 99 atoms (starting temperature 4000 to 4500 K) at 89 to 300 K/ps, with its pressure corrected to DFT's, to 45% of their starting temperature, and then to 300 K in a few ps. VASP, in r²SCAN+rVV10 without spin, then relaxed each glass's atoms and volume at 0 K. Springs kept the hot anions from pairing. So fast a quench leaves more disorder than a real glass has, and the composition may really crystallise or unmix.", "cell": "Number 6 of 6. One cell's values scatter about the glass's.", "atoms_in_the_cell": {"Al": 4, "Hf": 20, "O": 66, "Zr": 10}, "structure": {"method": "A learned potential's quench, last relaxed in r²SCAN+rVV10 by our DFT code.", "cubic_cell_side_angstrom": 10.556, "positions_angstrom": {"Al": [[6.02, 4.28, 9.23], [0.69, 10.06, 7.1], [6.59, 6.49, 6.95], [8.44, 6.57, 8.88]], "Hf": [[4.82, 3.03, 3.0], [3.07, 4.6, 6.83], [10.02, 2.33, 6.26], [5.08, 9.73, 7.91], [3.69, 1.79, 9.94], [6.26, 0.2, 1.36], [0.08, 1.2, 3.1], [8.06, 3.13, 1.42], [5.91, 9.03, 4.62], [1.41, 7.53, 2.05], [5.6, 2.41, 6.86], [0.43, 3.82, 9.12], [1.77, 7.56, 9.04], [9.99, 5.64, 0.86], [4.36, 8.51, 0.17], [2.33, 7.74, 5.52], [7.46, 1.55, 4.37], [2.91, 0.84, 5.51], [9.09, 8.76, 0.55], [0.99, 0.32, 10.41]], "O": [[4.95, 0.07, 5.94], [9.63, 2.01, 1.67], [3.05, 10.46, 10.47], [1.57, 1.46, 1.54], [6.69, 4.43, 0.37], [1.74, 0.16, 3.92], [3.73, 4.3, 4.45], [6.06, 8.21, 6.8], [7.01, 10.41, 7.91], [1.49, 5.62, 5.21], [3.05, 6.44, 2.88], [6.51, 10.49, 3.44], [4.37, 3.74, 9.96], [5.01, 4.25, 7.51], [1.26, 7.13, 7.19], [8.44, 5.18, 2.22], [4.5, 1.52, 1.24], [2.69, 7.27, 0.37], [9.65, 2.56, 8.28], [9.55, 0.18, 7.54], [8.67, 8.36, 9.03], [4.53, 9.44, 1.93], [9.34, 6.49, 4.64], [7.4, 1.41, 0.19], [0.79, 2.87, 4.25], [3.46, 2.59, 6.38], [3.81, 1.44, 3.74], [0.28, 7.37, 10.53], [9.16, 4.22, 5.87], [9.58, 0.01, 10.28], [5.58, 9.87, 9.96], [1.72, 2.1, 9.51], [4.07, 8.26, 4.55], [9.41, 3.93, 10.53], [8.36, 3.17, 3.61], [0.66, 5.58, 2.45], [3.8, 6.35, 6.08], [1.12, 9.5, 8.78], [6.74, 2.78, 8.59], [1.13, 1.16, 6.52], [7.89, 9.06, 5.1], [2.72, 5.51, 8.74], [9.53, 10.03, 2.7], [5.06, 6.59, 0.43], [8.39, 6.88, 7.03], [10.29, 8.89, 6.07], [5.91, 4.88, 2.93], [9.44, 1.06, 4.77], [3.23, 3.9, 1.93], [0.98, 4.0, 7.14], [1.14, 8.13, 3.95], [8.3, 6.65, 0.14], [6.77, 5.83, 8.59], [6.28, 7.38, 3.34], [2.42, 9.55, 6.43], [5.87, 2.76, 4.84], [7.66, 1.89, 6.38], [3.73, 8.37, 8.75], [9.78, 7.59, 2.15], [7.23, 8.91, 1.16], [4.52, 1.15, 8.27], [9.96, 5.61, 8.59], [6.41, 5.66, 5.45], [1.27, 4.79, 0.15], [6.56, 2.08, 2.42], [1.35, 9.45, 1.4]], "Zr": [[3.27, 5.19, 0.31], [1.86, 4.44, 3.56], [6.75, 6.26, 1.47], [7.99, 5.02, 4.31], [9.63, 8.55, 4.06], [2.98, 0.24, 2.25], [10.29, 5.81, 6.45], [4.68, 6.17, 4.14], [8.17, 1.27, 8.84], [8.42, 9.08, 7.11]]}}, "density": {"method": "The volume that VASP's r²SCAN+rVV10 gave after the learned potential's quench.", "known_error": "It was 4% from the measured density (root mean square) in 45 oxide glasses and dense films.", "g_per_cm3": 7.97}, "thermal_conductivity": {"method": "Calculated by the harmonic theory of Allen and Feldman, in r²SCAN+rVV10 without spin, by our plane-wave PAW DFT code. That relaxed the cell's atoms again at its volume, to 0.003 eV/Å, and found its force constants by perturbation theory, at 500 eV and Γ. They were interpolated to 4×4×4 wavevectors, with the long-ranged forces of the Born charges. A mode's diffusivity sums its couplings to the others by the heat flux, and we gave that sum's delta function a Gaussian's standard deviation of 1.2 meV, which is four spacings of the lower half of the modes. The modes have Bose–Einstein statistics, and the structure is frozen at every temperature. Anharmonicity, the long free paths of sound waves, any electrons' heat and a film's interfaces are left out.", "known_error": "It usually reads low, and it failed its check on films. For about 55 bulk oxide glasses at room temperature, it gave a median 0.8 of the measured value, and 0.65 to 1.1 for eight in ten. About a quarter of those were measured as diffusivities, which we multiplied by our own heat capacities. For 19 oxide and nitride films the median was 0.8 too, but that range was 0.5 to 1.6, and it predicted the changes between one laboratory's films no better than assuming none. In–Zn and In–Ga–Zn oxides read 0.45 to 0.75, and no oxide of Hf or Zr could be checked. Other temperatures are nearly unchecked, and the cold values can be much lower still, as Si₃N₄'s was at 100 K.", "cautions": ["Some of these results are doubtful; see the notes after them."], "at_300_k_w_per_m_k": 0.943, "along_x_y_and_z_at_300_k_w_per_m_k": [0.928, 0.934, 0.966], "by_temperature_w_per_m_k": {"100 K": 0.441, "150 K": 0.625, "200 K": 0.767, "250 K": 0.869, "300 K": 0.943, "400 K": 1.03, "500 K": 1.09, "600 K": 1.12}, "notes_on_the_results": {"cautions": ["In this cell, some interpolated modes away from Γ are imaginary, and are left out."]}}, "dielectric_response": {"method": "Perturbation theory in r²SCAN+rVV10 by our DFT code, on a shifted 2×2×2 mesh, with the ions' part from the harmonic modes at Γ. One soft mode can dominate that part in a cell.", "known_error": "These weren't themselves checked against measurements. In 356 oxide cells both constants were a median 2% above those of a method in VASP, whose static constant erred by about 25% against measured oxides. That one was 1.6 to 1.8 times too high for five of nine films with much La or Zr, and only 0.4 to 0.6 of the four highest measured constants, those of Nb₂O₅, SrTa₂O₆, LaLuO₃ and a bismuth borate.", "electronic_dielectric_constant": 4.5, "static_dielectric_constant": 23.0, "mean_born_charges_e": {"Al": 3.1, "Hf": 5.09, "O": -2.49, "Zr": 5.04}}, "notes_on_the_results": {"remarks": ["1 of the 6 melts showed Bragg peaks at first, and ended amorphous only when cooled again, faster."]}, "run_times": ["r²SCAN+rVV10 relaxation, perturbation theory with a field and Allen–Feldman sums in our DFT code (100 atoms): 485 s on 16 vCPUs (AMD EPYC)."]}